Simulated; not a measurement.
{"material": "amorphous Sn₆₄Mg₂₉Ga₇ oxide", "nominal_atomic_percent": {"Ga": 2.62, "Mg": 10.84, "O": 62.62, "Sn": 23.93}, "how_its_cells_were_made": "The learned potential PET-MAD-S 1.6 cooled 6 melts of about 99 atoms (starting temperature 3100 to 3800 K) at 69 to 220 K/ps, with its pressure corrected to DFT's, to 45% of their starting temperature, and then to 300 K in a few ps. VASP, in r²SCAN+rVV10 without spin, then relaxed each glass's atoms and volume at 0 K. Springs kept the hot anions from pairing. So fast a quench leaves more disorder than a real glass has, and the composition may really crystallise or unmix.", "cell": "Number 4 of 6. One cell's values scatter about the glass's.", "atoms_in_the_cell": {"Ga": 2, "Mg": 11, "O": 62, "Sn": 24}, "structure": {"method": "A learned potential's quench, last relaxed in r²SCAN+rVV10 by our DFT code.", "cubic_cell_side_angstrom": 10.768, "positions_angstrom": {"Ga": [[0.07, 3.71, 10.34], [5.9, 3.64, 3.63]], "Mg": [[7.66, 2.65, 9.52], [2.49, 8.31, 8.11], [7.53, 6.21, 9.94], [10.12, 9.98, 6.11], [2.47, 6.48, 2.79], [7.15, 4.6, 6.97], [2.91, 1.74, 9.71], [9.14, 3.17, 4.17], [0.56, 1.3, 3.36], [8.49, 8.78, 2.19], [6.99, 7.07, 4.64]], "O": [[3.16, 9.51, 2.34], [5.22, 5.89, 10.61], [6.98, 9.08, 6.61], [3.57, 8.34, 9.97], [5.76, 0.61, 5.82], [7.13, 1.87, 0.5], [6.21, 9.23, 4.07], [6.47, 5.42, 3.49], [9.98, 8.05, 6.25], [9.52, 10.7, 10.63], [10.55, 5.28, 0.54], [5.4, 5.54, 7.42], [2.72, 6.75, 6.9], [6.33, 0.17, 8.82], [2.96, 5.23, 4.26], [9.25, 6.77, 9.04], [5.23, 10.13, 0.37], [9.14, 9.84, 7.91], [9.39, 2.72, 10.5], [10.01, 4.97, 3.64], [1.74, 2.9, 3.03], [9.57, 7.62, 1.15], [0.73, 10.68, 4.89], [8.61, 3.73, 6.01], [8.24, 10.64, 2.49], [8.74, 7.29, 3.62], [1.05, 7.46, 3.92], [0.55, 8.91, 9.97], [0.18, 4.03, 8.44], [2.9, 1.81, 5.23], [5.85, 2.88, 7.72], [4.3, 7.25, 2.2], [4.6, 2.78, 10.23], [8.02, 6.36, 6.23], [0.55, 5.17, 6.0], [3.36, 1.23, 7.8], [5.47, 0.46, 2.74], [1.18, 9.66, 7.46], [3.17, 9.73, 5.24], [6.73, 8.03, 1.65], [1.7, 3.03, 10.63], [5.11, 3.8, 5.27], [1.45, 6.64, 9.2], [7.66, 5.42, 1.01], [2.83, 5.18, 1.35], [0.39, 1.25, 7.57], [5.08, 7.26, 5.19], [0.16, 2.58, 5.2], [4.91, 3.29, 2.12], [1.75, 0.23, 10.01], [1.72, 7.51, 1.0], [0.76, 10.26, 2.25], [8.54, 1.81, 8.0], [8.51, 0.35, 5.46], [7.28, 2.47, 3.76], [7.21, 4.51, 9.08], [6.87, 7.88, 9.1], [4.28, 9.16, 7.64], [3.3, 1.29, 1.06], [3.24, 4.95, 9.18], [9.82, 2.19, 2.6], [2.88, 3.97, 6.68]], "Sn": [[10.73, 10.59, 9.06], [5.17, 4.34, 9.06], [9.99, 2.83, 7.04], [4.12, 5.67, 5.9], [2.06, 0.4, 6.48], [7.48, 0.27, 7.25], [5.16, 9.2, 2.22], [9.26, 5.88, 2.07], [5.29, 1.45, 0.96], [10.11, 6.51, 5.04], [1.83, 3.68, 4.88], [5.06, 9.18, 5.82], [8.94, 1.29, 1.13], [2.9, 3.22, 1.47], [7.06, 0.47, 4.02], [10.7, 7.12, 10.39], [1.75, 9.32, 3.8], [4.52, 2.23, 6.45], [1.69, 5.24, 7.76], [1.9, 9.6, 0.66], [5.91, 6.16, 1.73], [3.16, 6.45, 10.61], [5.42, 9.23, 9.31], [8.36, 7.87, 7.58]]}}, "density": {"method": "The volume that VASP's r²SCAN+rVV10 gave after the learned potential's quench.", "known_error": "It was 4% from the measured density (root mean square) in 45 oxide glasses and dense films.", "g_per_cm3": 5.65}, "thermal_conductivity": {"method": "Calculated by the harmonic theory of Allen and Feldman, in r²SCAN+rVV10 without spin, by our plane-wave PAW DFT code. That relaxed the cell's atoms again at its volume, to 0.003 eV/Å, and found its force constants by perturbation theory, at 500 eV and Γ. They were interpolated to 4×4×4 wavevectors, with the long-ranged forces of the Born charges. A mode's diffusivity sums its couplings to the others by the heat flux, and we gave that sum's delta function a Gaussian's standard deviation of 1.2 meV, which is four spacings of the lower half of the modes. The modes have Bose–Einstein statistics, and the structure is frozen at every temperature. Anharmonicity, the long free paths of sound waves, any electrons' heat and a film's interfaces are left out.", "known_error": "It usually reads low, and it failed its check on films. For about 55 bulk oxide glasses at room temperature, it gave a median 0.8 of the measured value, and 0.65 to 1.1 for eight in ten. About a quarter of those were measured as diffusivities, which we multiplied by our own heat capacities. For 19 oxide and nitride films the median was 0.8 too, but that range was 0.5 to 1.6, and it predicted the changes between one laboratory's films no better than assuming none. In–Zn and In–Ga–Zn oxides read 0.45 to 0.75, and no oxide of Hf or Zr could be checked. Other temperatures are nearly unchecked, and the cold values can be much lower still, as Si₃N₄'s was at 100 K.", "at_300_k_w_per_m_k": 0.837, "along_x_y_and_z_at_300_k_w_per_m_k": [0.825, 0.797, 0.89], "by_temperature_w_per_m_k": {"100 K": 0.435, "150 K": 0.595, "200 K": 0.706, "250 K": 0.783, "300 K": 0.837, "400 K": 0.903, "500 K": 0.94, "600 K": 0.961}}, "dielectric_response": {"method": "Perturbation theory in r²SCAN+rVV10 by our DFT code, on a shifted 2×2×2 mesh, with the ions' part from the harmonic modes at Γ. One soft mode can dominate that part in a cell.", "known_error": "These weren't themselves checked against measurements. In 356 oxide cells both constants were a median 2% above those of a method in VASP, whose static constant erred by about 25% against measured oxides. That one was 1.6 to 1.8 times too high for five of nine films with much La or Zr, and only 0.4 to 0.6 of the four highest measured constants, those of Nb₂O₅, SrTa₂O₆, LaLuO₃ and a bismuth borate.", "electronic_dielectric_constant": 3.81, "static_dielectric_constant": 12.8, "mean_born_charges_e": {"Ga": 2.93, "Mg": 2.12, "O": -2.0, "Sn": 3.95}}, "notes_on_the_results": {"remarks": ["1 of the 6 melts showed Bragg peaks at first, and ended amorphous only when cooled again, faster."]}, "run_times": ["r²SCAN+rVV10 relaxation, perturbation theory with a field and Allen–Feldman sums in our DFT code (99 atoms): 623 s on 16 vCPUs (AMD EPYC)."]}